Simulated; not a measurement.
{"formula": "CrO2", "space_group": "Pnma", "property": "relaxed structure and formation energy", "method": {"name": "r²SCAN+U (U = 1 eV on Cr)", "program": "dft", "known_error": "On oxides and halides with a U in our tests, it missed measured formation enthalpies by 0.03 eV per atom and volumes by 1% on average. Its competing phases and elements may have used any of our builds. Put on one zero, their energies agreed within 0.13 meV per atom in nine of ten, but about one magnetic run in fifty ended in another state."}, "notes": ["The hull is built from a list of measured and predicted phases of these elements, in the same method. Most of those were relaxed by a learned potential and then loosely by DFT, which in a few left the potential's cell as it was.", "The energies of the metals with a U, and of O₂, F₂ and Cl₂, each have a shift that is fitted to measured formation enthalpies.", "A label such as O1 counts that element's sites, in the structure's order.", "The formation energy is relative to Cr's fitted energy and O₂'s fitted energy.", "r²SCAN+U can choose the wrong magnetic order, or give one to a crystal that really has none."], "caution": "Some of these results are doubtful; see the notes after them.", "values": {"formation_energy_eV_per_atom": -2.002, "energy_above_hull_meV_per_atom": 76, "band_gap_eV": 0.0, "states_at_fermi_level_per_eV_per_atom": 0.14, "unenhanced_sommerfeld_coefficient_mJ_per_K2_per_mol_of_atoms": 0.33, "density_g_per_cm3": 4.47, "volume_Å3_per_atom": 10.41, "magnetic_order": "ferromagnetic", "kind_of_order_is_decided_in_this_method": true, "net_moment_μB_per_formula_unit": 2.0, "dimensions_of_bonding": 3, "is_polar": false, "nearest_neighbours_Å": {"Cr–O": 1.86}, "neighbours": {"Cr": "6 O at 1.86 to 1.93 Å [CrO₆ octahedron, angles 79 to 99°]", "O1": "3 Cr (1 at 1.86 and 2 at 1.92 Å)", "O2": "3 Cr (1 at 1.89 and 2 at 1.93 Å)"}, "shortest_distances_of_other_pairs_Å": {"Cr–Cr": 2.93}, "lowest_mixture_of_other_formulas": [{"formula": "Cr7O13", "space_group": "P-1", "share_of_atoms": 0.702, "formation_energy_eV_per_atom": -2.141, "structure_is_by_analogy": true}, {"formula": "Cr5O12", "space_group": "Pbcn", "share_of_atoms": 0.298, "formation_energy_eV_per_atom": -1.84, "structure_is_from": "the Materials Project"}], "energy_above_that_mixture_meV_per_atom": 50}, "measured": ["Measured on CrO2 (P42/mnm): Sommerfeld coefficient 0.833 mJ/(K²·mol of atoms) (fit including T^3/2 magnon term, specific heat).", "Measured on CrO2 (rutile, P42/mnm): density 4.89 g/cm³ (X-ray density).", "Measured on CrO2 (P42/mnm): density 4.9 g/cm³.", "Measured on CrO2 (P42/mnm): density 4.8 g/cm³ (powder).", "Measured on CrO2 (P42/mnm): formation enthalpy -598 kJ/mol (298 K).", "Measured on CrO2 (P42/mnm): formation enthalpy -582 kJ/mol, or -2.01 eV/atom (298 K).", "Measured on CrO2 (P42/mnm): saturation moment per atom 0.677 μB.", "Measured on CrO2 (P42/mnm): saturation moment per atom 0.677 μB (extrapolated to 0 K).", "Measured on CrO2 (phase not stated): saturation moment per atom 0.64 μB (10 K).", "Measured on CrO2 (P42/mnm): volume 9.50 Å³/atom (diffraction)."], "structure": {"cell": {"a": 9.192, "b": 2.928, "c": 4.641}, "sites": [["Cr", "4c", 0.1384, 0.25, -0.0121], ["O", "4c", 0.2786, 0.25, 0.6996], ["O", "4c", 0.4612, 0.25, 0.3043]], "relaxed_in": "r²SCAN+U (U = 1 eV on Cr)", "before_relaxation": {"source": "a calculated one from the Materials Project", "space_group": "Pnma", "cell": {"a": 9.279, "b": 3.009, "c": 4.764}, "sites": [["Cr", "4c", 0.1397, 0.25, 0.0229], ["O", "4c", 0.2844, 0.25, 0.7413], ["O", "4c", 0.4526, 0.25, 0.3196]]}}, "notes_on_the_results": {"notes": ["DFT reaches this structure both by itself and after a learned potential has taken the relaxation's first steps. No distortion of lower symmetry was looked for, except any that an order of spins or orbitals brings, so the crystal may be unstable against one.", "The states at the Fermi level are averaged over about 0.1 eV. Its bands overlap so little that this average may be what gives it most of them, so they and the Sommerfeld coefficient are only rough.", "Through its 6 O, Cr shares edges with 4 Cr, and corners with 4 Cr (Cr–O–Cr 130°).", "The crystal lies 76 meV per atom above another structure of this formula, one from the Materials Project in space group P4_2/mnm. That structure has a formation energy of −2.077 eV per atom and 9.5 Å³ per atom, and is listed with 6 atoms in its primitive cell. On its own mesh of k-points, that structure's gap is zero in r²SCAN+U (a full calculation may find another magnetic order, and a gap that differs by about 1 eV).", "Occupations of the d shells' natural orbitals, out of 1 for each spin, with U = 1 eV on Cr: Cr, majority 0.95, 0.87, 0.63, 0.42, 0.39 and minority 0.31, 0.30, 0.14, 0.13, 0.11.", "The electrons with a U may settle in several states, and this is the lowest that a search found in this cell.", "It has no gap, as the valence and conduction bands overlap, by at least 0.18 eV.", "The crystal comes out as a metal with its U, which suits insulators: a U favours moments, and an order of charges or orbitals that would open a gap can be missed."]}, "run_times": {"relaxation_and_ground_state": ["r²SCAN+U single point, 32 runs (12 atoms): from 5 s (48 k-points, spin-polarised, light settings) to 31 s (72 k-points, spin-polarised) on 4 vCPUs, summing to 7.8 min.", "r²SCAN+U single point, 16 runs (spin-polarised): from 5 s (12 atoms, 216 k-points, light settings) to 40 s (48 atoms, 80 k-points) on 16 vCPUs (AMD EPYC), summing to 3.6 min.", "r²SCAN+U search for the lowest filling of the orbitals, 3 runs (12 atoms, 30 k-points, spin-polarised, light settings): 8 to 13 s each on 4 vCPUs (Intel Xeon), summing to 30 s.", "r²SCAN+U relaxation, 2 runs (12 atoms, spin-polarised): 16 s (112 k-points, 6 steps) and 93 s (288 k-points, 7 steps) on 4 vCPUs.", "r²SCAN+U relaxation, 5 runs (spin-polarised): from 22 s (24 atoms, 80 k-points, 7 steps) to 2.1 min (48 atoms, 84 k-points, 10 steps) on 16 vCPUs (AMD EPYC), summing to 4.0 min.", "r²SCAN+U single point with band energies (12 atoms, 704 k-points, bands at 302 k-points, spin-polarised): 15 s on 16 vCPUs (AMD EPYC).", "r²SCAN+U single point with band energies, 5 runs (12 atoms, 704 k-points, spin-polarised): from 38 s (bands at 34 k-points) to 2.2 min (bands at 483 k-points) on 4 vCPUs, summing to 6.7 min.", "Together these used 3.2 vCPU-hours."]}}